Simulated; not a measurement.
{"formula": "CaLaGe3", "space_group": "Cmcm", "property": "relaxed structure and formation energy", "method": {"name": "r²SCAN", "program": "dft", "known_error": "On alloys and other crystals with few anions or none in our tests, it missed measured formation enthalpies by 0.05 eV per atom and volumes by 1.5% on average. Its competing phases and elements may have used any of our builds. Put on one zero, their energies agreed within 0.13 meV per atom in nine of ten, but about one magnetic run in fifty ended in another state."}, "notes": ["A learned potential took the relaxation's first steps, and DFT finished it. No distortion of lower symmetry was looked for, except any that an order of spins or orbitals brings, so the crystal may be unstable against one.", "The hull is built from a list of measured and predicted phases of these elements, in the same method. Most of those were relaxed by a learned potential and then loosely by DFT, which in a few left the potential's cell as it was.", "The states at the Fermi level are averaged over about 0.1 eV.", "A label such as Ge1 counts that element's sites, in the structure's order.", "The formation energy is relative to fcc Ca, double hcp La and diamond Ge.", "Our list of phases has no other structure of this formula, so none was compared."], "values": {"formation_energy_eV_per_atom": -0.724, "energy_above_hull_meV_per_atom": 46, "cohesive_energy_eV_per_atom": 4.25, "band_gap_eV": 0.0, "states_at_fermi_level_per_eV_per_atom": 0.37, "unenhanced_sommerfeld_coefficient_mJ_per_K2_per_mol_of_atoms": 0.87, "density_g_per_cm3": 5.4, "volume_Å3_per_atom": 24.41, "magnetic_order": "none", "dimensions_of_bonding": 3, "is_polar": false, "nearest_neighbours_Å": {"Ge–Ge": 2.51, "Ca–Ge": 3.06, "La–Ge": 3.27}, "neighbours": {"Ca": "7 Ge (4 at 3.06, 2 at 3.09 and 1 at 3.11 Å)", "La": "12 Ge at 3.27 to 3.68 Å, 2 La at 4.03 Å and 2 Ca at 4.05 Å", "Ge1": "2 Ge at 2.55 Å (105° apart), 5 Ca (4 at 3.06 and 1 at 3.11 Å) and 2 La at 3.68 Å", "Ge2": "3 Ge (2 at 2.51 and 1 at 2.66 Å) and 6 La (4 at 3.27 and 2 at 3.56 Å)", "Ge3": "3 Ge (2 at 2.55 and 1 at 2.66 Å), 2 Ca at 3.09 Å and 4 La at 3.30 Å"}, "shortest_distances_of_other_pairs_Å": {"Ca–Ca": 3.92}, "lowest_mixture_of_other_formulas": [{"formula": "La3Ge5", "space_group": "Fdd2", "share_of_atoms": 0.533, "formation_energy_eV_per_atom": -0.855, "structure_is_from": "the Materials Project"}, {"formula": "CaGe", "space_group": "Cmcm", "share_of_atoms": 0.267, "formation_energy_eV_per_atom": -0.757, "structure_is_from": "the Materials Project"}, {"formula": "CaGe2", "space_group": "R-3m", "share_of_atoms": 0.2, "formation_energy_eV_per_atom": -0.56, "structure_is_from": "the Materials Project"}], "energy_above_that_mixture_meV_per_atom": 46}, "structure": {"cell": {"a": 4.443, "b": 27.23, "c": 4.035}, "sites": [["Ca", "4c", 0, 0.2037, 0.25], ["La", "4c", 0, 0.9254, 0.25], ["Ge", "4c", 0, 0.3178, 0.25], ["Ge", "4c", 0, 0.5273, 0.25], ["Ge", "4c", 0, 0.6249, 0.25]], "relaxed_in": "r²SCAN", "before_relaxation": {"source": "a calculated one from the Alexandria database", "space_group": "Cmcm", "cell": {"a": 4.409, "b": 27.341, "c": 4.094}, "sites": [["Ca", "4c", 0, 0.2041, 0.25], ["La", "4c", 0, 0.9253, 0.25], ["Ge", "4c", 0, 0.3183, 0.25], ["Ge", "4c", 0, 0.5272, 0.25], ["Ge", "4c", 0, 0.6241, 0.25]]}}, "notes_on_the_results": {"notes": ["The relaxed crystal is itself among the listed phases, one from Alexandria.", "No lower state came from starting with parallel or opposed spins."]}, "run_times": {"relaxation_and_ground_state": ["The learned potential PET-MAD, first guess at the structure, which DFT may not use (10 atoms): 13 s on 4 vCPUs (AMD EPYC).", "r²SCAN single point, 9 runs (10 atoms): from 11 s (140 k-points, light settings) to 32 s (140 k-points, spin-polarised, light settings) on 4 vCPUs (AMD EPYC), summing to 2.7 min.", "r²SCAN single point, 4 runs (20 atoms, spin-polarised, light settings): from 11 s (80 k-points) to 24 s (98 k-points) on 16 vCPUs (AMD EPYC), summing to 66 s.", "r²SCAN relaxation, 2 runs (10 atoms): 13 s (144 k-points, 7 steps) and 17 s (360 k-points, 4 steps) on 16 vCPUs (AMD EPYC).", "r²SCAN single point with band energies (10 atoms, 168 k-points, bands at 182 k-points): 17 s on 16 vCPUs (AMD EPYC).", "Together these used 42 vCPU-minutes."]}}